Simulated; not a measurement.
{"formula": "Hf3VP4", "space_group": "P3m1", "property": "altermagnetism and spin splitting", "method": {"name": "r²SCAN", "program": "dft", "known_error": "Its classing of a given order agreed with a second analysis for all 137 antiferromagnets in our tests, so it is as sure as the calculated order and structure."}, "notes": ["The values leave out spin–orbit coupling.", "The remaining notes are on the crystal's structure and ground state.", "r²SCAN can give a metal moments that are too large, or that the real one lacks, and can choose the wrong order."], "caution": "The crystal's structure or ground state is in some doubt; see the notes after the results.", "values": {"is_altermagnet": false, "largest_spin_moment_within_a_sphere_μB": 1.6}, "structure": {"cell": {"a": 3.647, "c": 11.959}, "sites": [["Hf", "1a", 0, 0, 0], ["Hf", "1a", 0, 0, 0.2762], ["Hf", "1b", "1/3", "2/3", 0.5212], ["V", "1b", "1/3", "2/3", 0.7799], ["P", "1a", 0, 0, 0.6566], ["P", "1b", "1/3", "2/3", 0.1382], ["P", "1c", "2/3", "1/3", 0.3979], ["P", "1c", "2/3", "1/3", 0.8782]], "relaxed_in": "r²SCAN", "starting_structure": "a calculated one from the Open Quantum Materials Database"}, "ground_state": {"method": "r²SCAN", "program": "dft", "energy_above_hull_meV_per_atom": 35, "magnetic_order": "antiferromagnetic"}, "notes_on_the_results": {"notes": ["In the calculated order, spins are opposed in 2/3 of the V–V pairs at 3.65 Å. The real crystal's pattern can be another.", "It isn't an altermagnet, since a translation takes one spin's atoms to the other's, which makes the two spins' bands the same at every k-point. None of the orders that were searched is one.", "The remaining notes are on the crystal's structure and ground state.", "In its magnetic order, a distortion strains the crystal by up to 0.7% and shifts atoms by up to 0.03 Å, which is averaged out in the structure that is given."]}}